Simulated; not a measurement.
{"material": "amorphous Ge₂₄Ga₁₉Te₅₇", "family": "selector and phase-change alloys", "design": {"base": "Te", "second": "Ge", "second_percent": 24, "third": "Ga", "third_percent": 19, "fourth": null, "fourth_percent": 0}, "nominal_atomic_percent": {"Ga": 19.0, "Ge": 24.0, "Te": 57.0}, "method": "One cell of this glass, which learned potentials quenched from the melt and DFT then relaxed. One cell's values scatter about the glass's. The melts were cooled under a load, which was chosen to bring six trial glasses near their measured densities. So fast a quench leaves more disorder than a real glass has, and the composition may really crystallise or unmix. VASP then calculated the cells in r²SCAN+rVV10 at one k-point, without spin. A cell counts as relaxed if no force is over 0.15 eV/Å. A learned potential proposes how the ions follow a strain or a field, and directions in which it slides are pinned. That can leave one cell's modulus a fifth too high. The moduli are Voigt's averages, an upper bound. Neighbours are counted within 0.4 Å of the sum of their covalent radii but not across four-membered rings, and their means are over the atoms. The mean bond length averages each kind of bond's median. The formation energy is from the elements' crystals and molecules, whose runs had their own cutoff and k-meshes, with no correction. The electrons' responses are plain r²SCAN's. The spectrum is of independent electrons on a finer mesh, with the empty bands raised by HSE06's shift. Tauc's line is fitted where α is 100,000 to 400,000 per cm. The index is at 1550 nm, from that spectrum alone. The index leaves out the defects' absorption, below the Tauc gap or under 0.25 eV in r²SCAN. A nearly gapless cell's index can be a fifth from the others'.", "check_against_measurements": {"summary": "Against measurements on chalcogenide films and glasses, this method's mean error, and its root-mean-square error in a change, were: density 3% low and 4% (32 cases, and 1 with no value); Young's modulus 14% low and 20% (32 cases); index 7% high and 11% (18 cases); dielectric constant κ 4% high and 24% (8 cases, and 2 with no value); Tauc gap 22% low and 29% (27 cases). Over amorphous materials of all sorts, they were 1% high and 2% for 50 bond lengths, and 1% high and 13% for 53 coordination numbers. Between like materials the Tauc gap did no better than predicting no change. There were too few cases to judge dielectric constant κ. No formation energy or thermal conductivity was compared.", "properties": {"density": {"bar": "met", "least_change_taken_as_resolved": "10%"}, "Young's modulus": {"bar": "missed, with an error in a change of 20%, against a bar of 13% and 44% for predicting no change", "least_change_taken_as_resolved": "22%"}, "refractive index": {"bar": "missed, with an error in a change of 11%, against a bar of 3.5% and 22% for predicting no change", "least_change_taken_as_resolved": "13%"}, "mean bond length": {"bar": "missed, with an error in a change of 2.7% among films, against a bar of 2% and 22% for predicting no change", "least_change_taken_as_resolved": "4%"}, "mean coordination number": {"bar": "missed, with an error in a change of 13% (15% among films), against a bar of 10% and 69% for predicting no change", "least_change_taken_as_resolved": "17%"}}, "failed": {"Tauc gap, between like materials": "an error in a change of 29%, against a bar of 9% and 24% for predicting no change"}}, "atoms_in_the_cell": {"Ga": 20, "Ge": 25, "Te": 59}, "density_g_per_cm3": 5.315, "youngs_modulus_gpa": 24.969, "mean_coordination": 3.038, "mean_bond_length_angstrom": 2.673, "formation_energy_ev_per_atom": -0.104, "bulk_modulus_gpa": 18.862, "shear_modulus_gpa": 9.758, "failures": [], "structure_from_the_learned_potential": {"cubic_cell_side_angstrom": 14.925, "positions_angstrom": {"Ga": [[1.405, 0.966, 8.567], [10.921, 4.787, 4.298], [11.859, 12.761, 6.791], [10.145, 13.665, 9.586], [11.425, 7.005, 12.156], [1.863, 5.083, 2.946], [6.736, 5.415, 4.904], [2.547, 2.132, 1.825], [3.243, 13.123, 7.716], [13.1, 4.948, 1.79], [10.091, 1.573, 6.78], [12.168, 11.114, 14.865], [12.707, 1.017, 9.426], [7.863, 7.461, 7.084], [13.857, 7.957, 10.019], [1.704, 6.723, 6.626], [8.568, 8.179, 3.065], [4.261, 14.377, 14.629], [7.18, 13.091, 6.743], [9.995, 7.804, 9.29]], "Ge": [[12.455, 10.07, 3.41], [5.501, 0.626, 9.086], [10.978, 1.932, 0.916], [10.209, 6.773, 14.268], [4.538, 6.241, 9.498], [10.402, 8.426, 1.154], [0.384, 4.578, 9.055], [6.503, 8.13, 13.753], [2.476, 8.704, 10.094], [4.499, 7.993, 2.263], [7.093, 14.51, 12.177], [8.468, 12.212, 3.295], [0.868, 12.386, 14.295], [8.735, 13.328, 0.912], [3.994, 0.576, 11.234], [12.524, 14.707, 13.476], [3.711, 10.028, 14.125], [0.774, 1.16, 12.933], [10.086, 14.33, 13.814], [0.678, 11.903, 4.983], [0.211, 13.494, 1.912], [7.654, 5.71, 11.394], [5.062, 4.003, 8.556], [9.15, 14.441, 4.245], [6.005, 7.634, 11.005]], "Te": [[6.34, 3.547, 10.952], [13.175, 1.839, 11.904], [9.236, 12.702, 11.809], [14.172, 2.16, 7.618], [2.061, 3.263, 14.316], [3.651, 10.607, 2.239], [9.808, 10.198, 4.435], [7.429, 4.826, 7.405], [5.651, 12.797, 8.894], [12.243, 2.791, 3.128], [1.09, 2.78, 3.828], [2.933, 13.319, 12.586], [12.344, 12.572, 2.157], [2.886, 11.163, 6.078], [13.846, 0.867, 0.496], [13.885, 6.225, 11.968], [1.081, 9.795, 13.901], [0.855, 10.689, 2.611], [9.438, 11.971, 7.687], [7.774, 5.707, 14.067], [13.41, 10.757, 6.051], [6.472, 12.912, 14.37], [4.33, 4.22, 1.998], [0.385, 10.088, 9.869], [2.321, 6.24, 10.949], [4.021, 7.347, 14.466], [4.787, 1.762, 13.511], [8.656, 5.469, 3.069], [4.371, 9.973, 11.26], [0.507, 5.454, 0.669], [10.036, 1.367, 9.404], [12.995, 8.7, 0.535], [2.115, 2.378, 10.71], [11.592, 9.289, 10.691], [1.255, 13.433, 9.33], [10.45, 7.697, 6.749], [6.813, 9.356, 1.445], [14.134, 6.683, 7.679], [3.584, 0.745, 7.029], [12.743, 13.274, 9.262], [2.252, 4.263, 7.119], [8.549, 0.928, 2.129], [7.624, 0.743, 6.079], [11.625, 14.885, 5.235], [11.541, 4.518, 14.619], [3.67, 8.163, 7.797], [6.174, 12.099, 4.568], [8.732, 1.501, 13.176], [0.345, 14.395, 4.665], [7.567, 8.938, 9.286], [5.089, 3.506, 4.539], [1.769, 7.372, 4.115], [3.216, 14.571, 2.041], [13.51, 12.336, 12.826], [12.647, 6.63, 3.714], [10.86, 4.03, 6.755], [9.646, 10.482, 14.535], [6.313, 8.02, 5.06], [10.11, 5.391, 10.423]]}}, "structure_relaxed_by_dft": {"cubic_cell_side_angstrom": 14.97, "positions_angstrom": {"Ga": [[1.41, 0.809, 8.644], [10.866, 4.723, 4.236], [11.852, 12.829, 6.763], [10.098, 13.579, 9.605], [11.475, 6.995, 12.44], [1.672, 5.096, 2.909], [6.665, 5.6, 4.995], [2.647, 2.167, 1.791], [3.245, 13.053, 7.748], [13.087, 4.751, 1.502], [10.145, 1.674, 6.904], [12.139, 11.133, 14.968], [12.759, 0.79, 9.58], [7.865, 7.642, 7.179], [13.869, 7.762, 10.168], [1.648, 6.563, 6.737], [8.298, 8.416, 3.274], [4.524, 14.805, 14.6], [7.213, 13.241, 6.677], [10.072, 7.856, 9.37]], "Ge": [[12.279, 10.17, 3.441], [5.538, 0.716, 8.734], [10.531, 2.062, 1.265], [10.164, 6.609, 14.551], [4.542, 6.061, 9.525], [10.783, 8.13, 1.603], [0.302, 4.407, 9.148], [6.439, 8.271, 13.357], [2.565, 8.633, 10.246], [4.552, 7.97, 2.101], [7.338, 14.36, 12.037], [8.501, 12.669, 3.205], [0.874, 12.826, 14.231], [8.761, 13.039, 0.678], [4.344, 0.8, 11.16], [12.581, 14.882, 13.854], [3.779, 10.298, 14.094], [1.031, 0.894, 12.903], [10.23, 0.053, 14.737], [0.747, 11.562, 4.828], [0.035, 13.183, 1.764], [7.717, 5.478, 11.377], [5.197, 3.852, 8.538], [9.185, 14.889, 4.214], [6.109, 7.36, 10.969]], "Te": [[6.864, 3.153, 10.623], [13.297, 1.692, 12.027], [9.29, 12.558, 11.773], [14.175, 1.983, 7.742], [2.212, 3.14, 14.251], [3.739, 10.548, 2.294], [9.686, 10.533, 4.359], [7.476, 4.997, 7.426], [5.722, 12.87, 8.839], [12.331, 2.728, 3.077], [1.082, 2.717, 3.794], [3.274, 13.71, 12.55], [12.335, 12.64, 2.188], [2.921, 11.025, 6.161], [14.231, 0.803, 0.667], [13.865, 5.992, 12.075], [1.084, 10.205, 14.048], [0.92, 10.37, 2.401], [9.418, 12.037, 7.552], [7.662, 5.772, 14.061], [13.352, 10.757, 5.967], [6.475, 13.015, 14.281], [4.237, 4.406, 2.025], [0.359, 9.882, 10.095], [2.368, 6.136, 11.043], [3.987, 7.584, 14.342], [4.971, 2.171, 13.445], [8.57, 5.629, 3.135], [4.34, 10.141, 11.341], [0.429, 5.416, 0.562], [10.126, 1.291, 9.497], [13.007, 8.698, 0.174], [2.189, 2.322, 10.675], [11.655, 9.232, 10.919], [1.323, 13.335, 9.451], [10.443, 7.887, 6.789], [6.789, 9.397, 1.386], [14.106, 6.552, 7.778], [3.433, 0.599, 6.889], [12.714, 13.115, 9.277], [2.207, 4.127, 7.254], [8.338, 1.903, 2.667], [7.62, 0.884, 6.19], [11.694, 0.089, 5.332], [11.284, 4.134, 14.568], [3.687, 7.987, 7.881], [6.183, 12.475, 4.398], [8.67, 1.45, 13.234], [0.506, 14.069, 4.262], [7.629, 8.97, 9.477], [4.843, 3.847, 4.646], [1.656, 7.3, 4.267], [3.524, 14.721, 1.959], [13.396, 12.511, 13.032], [12.457, 6.62, 3.29], [11.036, 4.096, 6.727], [9.597, 10.715, 14.753], [6.289, 8.256, 5.163], [10.211, 5.448, 10.531]]}}, "run_times": ["melt and quench on a learned NEP in LAMMPS, and an anneal on PET-MAD-S 1.6, 6 runs (96 to 104 atoms): 678 to 1,009 s each on 4 vCPUs (AMD EPYC, Intel Xeon).", "r²SCAN+rVV10 relaxation in VASP, 6 runs (96 to 104 atoms): 379 to 1,520 s each on 16 vCPUs (AMD EPYC, Intel Xeon).", "r²SCAN response to a field in VASP, 3 runs (96 to 104 atoms): 2,020 to 2,859 s each on 16 vCPUs (AMD EPYC, Intel Xeon).", "r²SCAN+rVV10 force constants in VASP, 3 runs (96 to 104 atoms): 439 to 705 s each on 16 vCPUs (Intel Xeon).", "r²SCAN+rVV10 elastic constants in VASP, 6 runs (96 to 104 atoms): 758 to 1,542 s each on 16 vCPUs (AMD EPYC, Intel Xeon).", "HSE06 levels in VASP, 4 runs (96 to 104 atoms): 132 to 286 s each on 16 vCPUs (AMD EPYC, Intel Xeon).", "r²SCAN optical spectrum in VASP, 4 runs (96 to 104 atoms): 340 to 759 s each on 16 vCPUs (AMD EPYC, Intel Xeon).", "r²SCAN response to a field in VASP, with no result: 141 s on 16 vCPUs (AMD EPYC)."]}